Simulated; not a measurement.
{"subject": "A substitution in water: the Si–O bond of C=C(C)C(=O)OC[Si:1](C)(OC)[O:2]C, attacked in water by OH⁻, with 3 further water molecules", "context": "The etchant is met in TMAH, KOH and ammonia baths. Clusters and etchants are crossed systematically, so this needn't be a workable etch, and one step's rate isn't a film's etch rate.", "cluster_smiles": "C=C(C)C(=O)OC[Si:1](C)(OC)[O:2]C", "etchant_smiles": "[OH-:3]", "numbered_atoms": "1 is the centre, 2 leaves it, and 3 or an atom like it attacks. Protons on N, O, S and halogens are free to move, so the names are of the starting forms.", "total_charge": -1, "method": {"search": "A learned potential (OrbMol-v2), with a correction for the solvent that we fitted to DFT, searched at random for the complexes, intermediates and saddles, with protons passing directly or by way of the other molecules. It kept only paths on which the named etchant breaks the named bond, though a water may bind the centre too, and which leave the cluster's other bonds whole. So an attack by another of the molecules, on another bond or on a capping group may be faster. Most of that search ran on a quicker network that we taught to copy the potential, which then refined the lowest. All structures are closed shells, so no path by way of radicals, or of the solid's own electrons and holes, was searched.", "structures_and_vibrations": "B3LYP-D4 in PySCF, in a C-PCM continuum of water with SMD's radii (but at least 2 Å for metals), then converged the lowest candidates, followed each saddle downhill to both its ends by relaxations in short steps, and gave the vibrations, by differences of its forces. Its basis is def2-SVP on H to F, and def2-TZVP on heavier atoms without the main groups' f functions, with diffuse functions on N, chalcogens and halogens. Every structure, vibration and energy here is from DFT or beyond. ", "energies": "Final energies are single points by PySCF, in the def2-TZVPD basis with density fitting, in SMD's continuum of water at 25 °C, with SMD18's radii for Br and I and at least 2 Å for each metal. Elements past Kr have def2's scalar-relativistic core potentials, and there is no other relativity, no spin–orbit coupling and no counterpoise correction. The second continuum is C-PCM, with 1.2 times the van der Waals radii (1.32 Å for H, and at least 2.4 Å for metals) and no surface tensions. The values in a vacuum are on the same structures. There most ions with two or more negative charges don't bind their last electrons, which only the basis holds in. CCSD(T) is a composite estimate of its basis limit in a vacuum, with ωB97M-V's solvation energy added: Hartree–Fock in quadruple zeta, MP2's correlation extrapolated from triple and quadruple zeta (both by PySCF), and Psi4's DLPNO-CCSD(T) less its local MP2 in triple zeta, with its normal cut-offs, but for a tight one on pairs and looser ones on triples. The bases are jun-cc-pV(n+d)Z for H, B to F and Al to Cl, cc-pwCVnZ for the d block, and aug-cc-pwCVnZ less its highest diffuse shell for the heavier p block, with core potentials from Cu on. The d block's outer cores and the heavier p block's d shells are correlated, and other cores are frozen. On 14 small reactions of ours, the local approximation was 0.014 eV (0.6% of their mean size) from canonical CCSD(T) on average, and at most 0.04 eV (3%), and bound every complex a little too weakly.", "charges_and_bond_orders": "Charges, Wiberg's bond orders (both in intrinsic atomic orbitals) and frontier levels are ωB97M-V's in SMD. Atoms are numbered by their lines in that point's own structure, and angles are in degrees.", "free_energies": "A free energy adds to each method's energy the zero-point and thermal terms of a rigid rotor and harmonic oscillator, with Grimme's free-rotor entropy for soft modes, at 1 mol/L. Each state is the lowest arrangement that was found for it, with no symmetry number or entropy of conformers, so values are for one bond. Changes of conformer and of hydrogen bonds, the moves of protons away from an intermediate's centre or within the reactants' and products' complexes, and a metal's uptake of water are all taken to be fast.", "barriers_and_rates": "The barrier is the largest rise in free energy along the path, from the separate reactants, their complex, or any intermediate that is reached before that rise's top. B3LYP-D4, with estimated thermal terms, judges which minima off the path are so reached. But where such a minimum seemed deep enough to raise the barrier, and its way in lay within about 30 kJ/mol of that top, ωB97M-V at 25 °C settles it for all methods. Every method's barrier is along the path that is lowest by ωB97M-V, which needn't be its own lowest. Rates are Eyring's, with no tunnelling or recrossing. The continuum is that of pure water at 25 °C at every temperature, which is a rough stand-in for a hot or concentrated bath, and its own entropy is counted in the energy. Bringing molecules together costs a gas's entropy here, so a barrier from the separate reactants probably grows too fast with temperature, by roughly 15 kJ/mol in 100 K, and these rates give no reliable activation energy."}, "known_errors": "These calculations missed their check against measurements, in every method. On 31 measured rates of molecules in water, ωB97M-V's barriers are 13 kJ/mol (17%) off on average, which is over a hundredfold in rate. It orders 49 of 53 clearly different pairs of molecules' rates rightly, but its differences are about as far off as the measured ones are large. Against 19 etch rates of Si, Ge and their compounds, each taken as one site's barrier, it's 27 kJ/mol (30%) off, and orders only 16 of 21 clear pairs rightly, so it doesn't predict selectivities. Its 22 activation energies are 30 kJ/mol (51%) too low on average. No molecule tested an oxidation, fluoride's attack on Si, or any bond of Si or Ge but Si–O, and nothing tested HfO₂, ZrO₂, a low-k film or any III–V compound but AlN. For Si–O bonds, ωB97M-V's barriers are 13 kJ/mol (19%) too high on average for four methylsiloxanes with H₃O⁺ and OH⁻, but 30 (30%) too low against six etch rates of silica. Water's own path also runs in such a bath, so a barrier above water's doesn't mean that this etchant slows the step. In our own tests, three new searches in place of the one, with an earlier and less thorough way of following them up, moved 102 barriers by 4 kJ/mol (6%) on average, 13 of them by over 10, and by at most 26. Converging and vibrating the structures again in a triple-zeta basis on every atom moved 21 smaller cases' barriers by 1.2 kJ/mol (1.4%) on average, and by at most 4. The forces leave out the grid's response. Adding it, on a finer grid, moved 34 structures' free energies by 0.3 kJ/mol on average (0.4% of a typical barrier), and by at most 3.", "separate_reactants": {"about": "The zero of every level is the cluster alone at 1 mol/L, and the etchant together with its waters at 1 mol/L, each in the continuum.", "cluster": {"centre": "Si8", "centre's_charge": 1.68, "centre's_neighbours": [{"atoms": "Si8–O12", "group": "O(C), which leaves", "length_ang": 1.656, "bond_order": 0.74, "charge": -0.75, "hydrogen_bonds_accepted": 0}, {"atoms": "Si8–C7", "group": "CH₂(O)", "length_ang": 1.898, "bond_order": 0.77, "charge": -0.47, "angle_from_the_leaving_atom": 102}, {"atoms": "Si8–C9", "group": "CH₃", "length_ang": 1.847, "bond_order": 0.83, "charge": -0.92, "angle_from_the_leaving_atom": 112}, {"atoms": "Si8–O10", "group": "O(C)", "length_ang": 1.65, "bond_order": 0.74, "charge": -0.76, "hydrogen_bonds_accepted": 0, "angle_from_the_leaving_atom": 110}], "highest_filled_eV": -9.888, "lowest_empty_eV": 0.735}, "etchant_with_its_waters": {"molecules": "OH⁻ + 3 H₂O", "highest_filled_eV": -9.85}}, "mechanism": "associative: the centre takes a new group, and the bond breaks afterwards", "lowest_path_found": [{"point": "the reactants' complex", "molecules": "SiC₈H₁₆O₄ + OH⁻ + 3 H₂O", "free_energy_at_25_C_kJ_per_mol": {"ωB97M-V": 30.3, "PBE0-D3(BJ)": 31.8, "r²SCAN-D4": 28.2, "LC-ωPBE-D3(BJ)": 36.1, "ωB97M-V in C-PCM": 36.3}, "energy_without_thermal_terms_by_ωB97M-V_kJ_per_mol": -38.0, "centre": "Si8", "centre's_charge": 1.67, "centre's_neighbours": [{"atoms": "Si8–O12", "group": "O(C), which leaves", "length_ang": 1.653, "bond_order": 0.73, "charge": -0.73, "hydrogen_bonds_accepted": 1}, {"atoms": "Si8–C7", "group": "CH₂(O)", "length_ang": 1.894, "bond_order": 0.78, "charge": -0.46, "angle_from_the_leaving_atom": 108}, {"atoms": "Si8–C9", "group": "CH₃", "length_ang": 1.848, "bond_order": 0.83, "charge": -0.93, "angle_from_the_leaving_atom": 112}, {"atoms": "Si8–O10", "group": "O(C)", "length_ang": 1.658, "bond_order": 0.73, "charge": -0.73, "hydrogen_bonds_accepted": 1, "angle_from_the_leaving_atom": 107}]}, {"point": "saddle 1", "what": "Between the two ends of its descents, Si8–O14 forms.", "unstable_mode_per_cm": "89i", "that_mode_mostly_changes": ["Si8–O14"], "free_energy_at_25_C_kJ_per_mol": {"ωB97M-V": 54.9, "PBE0-D3(BJ)": 62.4, "r²SCAN-D4": 54.0, "LC-ωPBE-D3(BJ)": 64.0, "ωB97M-V in C-PCM": 55.9}, "energy_without_thermal_terms_by_ωB97M-V_kJ_per_mol": -14.4, "centre": "Si8", "centre's_charge": 1.63, "centre's_neighbours": [{"atoms": "Si8–O12", "group": "O(C), which leaves", "length_ang": 1.692, "bond_order": 0.67, "charge": -0.77, "hydrogen_bonds_accepted": 0}, {"atoms": "Si8–C7", "group": "CH₂(O)", "length_ang": 1.898, "bond_order": 0.78, "charge": -0.45, "angle_from_the_leaving_atom": 103}, {"atoms": "Si8–C9", "group": "CH₃", "length_ang": 1.859, "bond_order": 0.84, "charge": -0.89, "angle_from_the_leaving_atom": 101}, {"atoms": "Si8–O10", "group": "O(C)", "length_ang": 1.677, "bond_order": 0.69, "charge": -0.72, "hydrogen_bonds_accepted": 1, "angle_from_the_leaving_atom": 102}, {"atoms": "Si8–O14", "group": "OH", "length_ang": 2.548, "bond_order": 0.15, "charge": -0.91, "hydrogen_bonds_accepted": 2, "angle_from_the_leaving_atom": 176}]}, {"point": "intermediate 1", "what": "an adduct", "molecules": "SiC₈H₁₇O₅⁻ + 3 H₂O", "free_energy_at_25_C_kJ_per_mol": {"ωB97M-V": 22.5, "PBE0-D3(BJ)": 32.3, "r²SCAN-D4": 22.5, "LC-ωPBE-D3(BJ)": 32.9, "ωB97M-V in C-PCM": 25.4}, "energy_without_thermal_terms_by_ωB97M-V_kJ_per_mol": -59.7, "centre": "Si8", "centre's_charge": 1.62, "centre's_neighbours": [{"atoms": "Si8–O12", "group": "O(C), which leaves", "length_ang": 1.867, "bond_order": 0.45, "charge": -0.74, "hydrogen_bonds_accepted": 1}, {"atoms": "Si8–C7", "group": "CH₂(O)", "length_ang": 1.925, "bond_order": 0.72, "charge": -0.46, "angle_from_the_leaving_atom": 85}, {"atoms": "Si8–C9", "group": "CH₃", "length_ang": 1.884, "bond_order": 0.78, "charge": -0.9, "angle_from_the_leaving_atom": 94}, {"atoms": "Si8–O10", "group": "O(C)", "length_ang": 1.797, "bond_order": 0.51, "charge": -0.74, "hydrogen_bonds_accepted": 1, "angle_from_the_leaving_atom": 169}, {"atoms": "Si8–O14", "group": "OH", "length_ang": 1.706, "bond_order": 0.69, "charge": -0.92, "hydrogen_bonds_accepted": 0, "angle_from_the_leaving_atom": 85}]}, {"point": "saddle 2", "what": "Between the two ends of its descents, Si8–O12 breaks.", "unstable_mode_per_cm": "82i", "that_mode_mostly_changes": ["Si8–O12"], "free_energy_at_25_C_kJ_per_mol": {"ωB97M-V": 44.9, "PBE0-D3(BJ)": 49.1, "r²SCAN-D4": 39.2, "LC-ωPBE-D3(BJ)": 54.6, "ωB97M-V in C-PCM": 41.2}, "energy_without_thermal_terms_by_ωB97M-V_kJ_per_mol": -31.1, "centre": "Si8", "centre's_charge": 1.64, "centre's_neighbours": [{"atoms": "Si8–O12", "group": "O(C), which leaves", "length_ang": 2.45, "bond_order": 0.16, "charge": -0.71, "hydrogen_bonds_accepted": 2}, {"atoms": "Si8–C7", "group": "CH₂(O)", "length_ang": 1.901, "bond_order": 0.77, "charge": -0.45, "angle_from_the_leaving_atom": 75}, {"atoms": "Si8–C9", "group": "CH₃", "length_ang": 1.865, "bond_order": 0.81, "charge": -0.91, "angle_from_the_leaving_atom": 83}, {"atoms": "Si8–O10", "group": "O(C)", "length_ang": 1.694, "bond_order": 0.66, "charge": -0.77, "hydrogen_bonds_accepted": 0, "angle_from_the_leaving_atom": 170}, {"atoms": "Si8–O14", "group": "OH", "length_ang": 1.674, "bond_order": 0.73, "charge": -0.89, "hydrogen_bonds_accepted": 1, "angle_from_the_leaving_atom": 80}]}, {"point": "the products' complex", "molecules": "SiC₇H₁₃O₄⁻ + CH₄O + 3 H₂O", "free_energy_at_25_C_kJ_per_mol": {"ωB97M-V": -14.7, "PBE0-D3(BJ)": -13.5, "r²SCAN-D4": -19.1, "LC-ωPBE-D3(BJ)": -7.9, "ωB97M-V in C-PCM": -10.1}, "energy_without_thermal_terms_by_ωB97M-V_kJ_per_mol": -85.3, "centre": "Si8", "centre's_charge": 1.65, "centre's_neighbours": [{"atoms": "Si8–O12", "group": "OH(C), which leaves", "length_ang": 3.739, "bond_order": 0, "charge": -0.65, "hydrogen_bonds_accepted": 1}, {"atoms": "Si8–C7", "group": "CH₂(O)", "length_ang": 1.915, "bond_order": 0.72, "charge": -0.48}, {"atoms": "Si8–C9", "group": "CH₃", "length_ang": 1.86, "bond_order": 0.8, "charge": -0.92}, {"atoms": "Si8–O10", "group": "O(C)", "length_ang": 1.678, "bond_order": 0.69, "charge": -0.76, "hydrogen_bonds_accepted": 0}, {"atoms": "Si8–O17", "group": "O", "length_ang": 1.605, "bond_order": 0.92, "charge": -1.02, "hydrogen_bonds_accepted": 3}], "imaginary_modes_counted_as_real_per_cm": ["12i"]}], "barrier": {"at_25_C_kJ_per_mol": {"ωB97M-V": 54.9, "PBE0-D3(BJ)": 62.4, "r²SCAN-D4": 54.0, "LC-ωPBE-D3(BJ)": 64.0, "ωB97M-V in C-PCM": 55.9}, "range_over_the_methods_kJ_per_mol": 10.0, "that_range_as_percent_of_ωB97M-V's_barrier": 18, "by_ωB97M-V_it_runs": "from the separate reactants to saddle 1", "its_parts_by_ωB97M-V_kJ_per_mol": {"energy_in_a_vacuum": -61.1, "the_continuum": 46.7, "zero_point_energy": 10.2, "thermal_enthalpy": -2.7, "minus_T_times_entropy": 61.8}, "the_same_rise_by_the_structures'_B3LYP-D4_kJ_per_mol": 60.9}, "rates": [{"celsius": 25, "barrier_by_ωB97M-V_kJ_per_mol": 54.9, "log10_of_the_rate_per_second_with_1_mol_per_L_of_etchant": {"ωB97M-V": 3.2, "PBE0-D3(BJ)": 1.9, "r²SCAN-D4": 3.3, "LC-ωPBE-D3(BJ)": 1.6, "ωB97M-V in C-PCM": 3.0}, "log10_of_the_dilute_rate_constant_from_the_separate_reactants_by_ωB97M-V_L_per_mol_s": 3.2}, {"celsius": 80, "barrier_by_ωB97M-V_kJ_per_mol": 66.1, "log10_of_the_rate_per_second_with_1_mol_per_L_of_etchant": {"ωB97M-V": 3.1, "PBE0-D3(BJ)": 2.0, "r²SCAN-D4": 3.2, "LC-ωPBE-D3(BJ)": 1.7, "ωB97M-V in C-PCM": 2.9}}], "net_reaction": {"about": "That bond's reaction with the neutral reagent, between separate molecules in the continuum with no explicit water, each at 1 mol/L but for water, which is pure. Against eight measured equilibria, ωB97M-V's net reactions are 28 kJ/mol (109%) too favourable for the four in which HF replaces a borate's OH, and 6 (47%) off on average for the rest.", "smiles": "C=C(C)C(=O)OC[Si](C)(OC)OC + O >> C=C(C)C(=O)OC[Si](C)(O)OC + CO", "free_energy_at_25_C_kJ_per_mol": {"ωB97M-V": -9.6, "PBE0-D3(BJ)": -11.6, "r²SCAN-D4": -11.5, "LC-ωPBE-D3(BJ)": -9.4, "CCSD(T)": -8.5, "ωB97M-V in C-PCM": -12.4}, "energy_without_thermal_terms_by_ωB97M-V_kJ_per_mol": 2.0}, "starts_in_the_search": 8611, "series": ["C=C(C)C(=O)OC[Si:1](C)(OC)[O:2]C with each etchant"], "structures_ang": {"the separate cluster": ["C 2.465 2.287 2.187", "C 2.156 1.940 0.927", "C 2.205 2.891 -0.237", "C 1.729 0.530 0.677", "O 1.651 -0.349 1.525", "O 1.424 0.312 -0.602", "C 0.938 -1.002 -0.973", "Si -0.786 -1.380 -0.273", "C -0.843 -2.742 0.974", "O -1.409 -0.031 0.444", "C -1.610 1.238 -0.181", "O -1.648 -1.765 -1.633", "C -3.012 -2.190 -1.637", "H 2.778 3.306 2.425", "H 2.412 1.564 3.005", "H 2.895 2.531 -1.017", "H 1.215 2.990 -0.708", "H 2.538 3.885 0.093", "H 1.669 -1.763 -0.658", "H 0.913 -0.985 -2.070", "H -0.284 -2.466 1.880", "H -0.395 -3.658 0.554", "H -1.882 -2.969 1.261", "H -1.297 1.231 -1.237", "H -2.677 1.503 -0.133", "H -1.025 2.003 0.353", "H -3.667 -1.420 -1.198", "H -3.316 -2.363 -2.679", "H -3.137 -3.128 -1.070"], "the reactants' complex": ["C -1.643 -2.931 -0.669", "C -0.664 -2.622 -1.536", "C -0.631 -3.094 -2.963", "C 0.455 -1.726 -1.133", "O 1.273 -1.276 -1.924", "O 0.499 -1.432 0.168", "C 1.487 -0.463 0.599", "Si 1.184 1.264 -0.116", "C 2.488 1.887 -1.267", "O 1.093 2.214 1.240", "C 0.918 3.634 1.224", "O -0.311 1.261 -0.820", "C -0.665 1.528 -2.177", "O -0.263 -2.712 2.773", "O -1.743 -0.570 2.951", "O -2.595 0.421 0.654", "O 0.081 1.182 3.691", "H -1.647 -2.557 0.356", "H -2.474 -3.569 -0.979", "H -1.483 -3.754 -3.171", "H -0.667 -2.240 -3.660", "H 0.302 -3.641 -3.177", "H 1.400 -0.451 1.693", "H 2.493 -0.827 0.339", "H 2.527 1.282 -2.185", "H 3.474 1.836 -0.776", "H 2.301 2.936 -1.549", "H 1.767 4.128 0.725", "H -0.014 3.908 0.704", "H 0.862 3.983 2.264", "H -0.169 2.439 -2.545", "H -0.389 0.681 -2.824", "H -1.754 1.672 -2.222", "H 0.090 -2.612 1.875", "H -2.467 -0.633 3.590", "H -0.864 -1.897 2.874", "H -1.785 0.683 0.173", "H -2.272 0.038 1.531", "H 0.437 1.515 2.844", "H -0.633 0.516 3.425"], "saddle 1": ["C 4.030 -1.681 -1.939", "C 2.881 -2.007 -1.324", "C 2.212 -3.347 -1.466", "C 2.231 -0.973 -0.460", "O 2.691 0.138 -0.226", "O 1.073 -1.390 0.041", "C 0.293 -0.450 0.828", "Si -0.469 0.948 -0.205", "C 0.201 2.681 -0.171", "O -2.140 0.802 -0.191", "C -2.983 1.568 -1.046", "O -0.094 0.503 -1.794", "C -0.598 -0.661 -2.431", "O -0.910 1.504 2.242", "O 1.352 2.147 3.303", "O -3.439 -1.072 1.357", "O -1.976 -0.361 3.603", "H 4.541 -2.399 -2.585", "H 4.482 -0.695 -1.812", "H 2.089 -3.837 -0.487", "H 1.204 -3.240 -1.898", "H 2.804 -4.005 -2.117", "H 0.927 -0.041 1.623", "H -0.489 -1.063 1.290", "H -0.566 3.393 0.171", "H 1.052 2.756 0.521", "H 0.539 2.985 -1.173", "H -2.966 2.634 -0.765", "H -4.011 1.192 -0.944", "H -2.675 1.476 -2.101", "H -0.972 -1.407 -1.710", "H 0.204 -1.131 -3.022", "H -1.427 -0.399 -3.111", "H -1.520 2.251 2.166", "H 1.993 2.110 2.579", "H 0.453 1.918 2.866", "H -3.002 -0.896 2.223", "H -2.995 -0.427 0.760", "H -2.464 0.048 4.332", "H -1.553 0.431 3.072"], "intermediate 1": ["C 1.267 1.365 4.219", "C 0.615 1.623 3.074", "C 0.375 3.014 2.553", "C 0.110 0.462 2.273", "O 0.283 -0.716 2.572", "O -0.561 0.844 1.198", "C -1.027 -0.166 0.262", "Si 0.260 -1.047 -0.866", "C 1.206 -2.538 -0.211", "O 1.481 0.205 -0.453", "C 2.802 0.186 -0.944", "O -1.182 -2.076 -1.455", "C -1.767 -3.149 -0.757", "O 0.447 -0.627 -2.510", "O -1.885 2.021 -2.864", "O 0.436 2.498 -1.339", "O -2.956 -0.582 -2.699", "H 1.657 2.179 4.836", "H 1.426 0.341 4.564", "H 0.773 3.761 3.253", "H 0.863 3.158 1.576", "H -0.699 3.207 2.404", "H -1.734 0.378 -0.377", "H -1.600 -0.915 0.826", "H 0.611 -3.056 0.557", "H 2.174 -2.278 0.240", "H 1.389 -3.268 -1.018", "H 2.847 0.419 -2.024", "H 3.284 -0.797 -0.795", "H 3.404 0.940 -0.408", "H -1.188 -4.084 -0.880", "H -2.787 -3.332 -1.141", "H -1.853 -2.954 0.329", "H -0.124 -1.168 -3.073", "H -2.203 1.097 -2.754", "H -1.080 2.102 -2.304", "H 0.161 3.009 -0.564", "H 0.820 1.653 -0.963", "H -2.303 -1.166 -2.202", "H -3.742 -0.544 -2.134"], "saddle 2": ["C 0.368 3.615 2.683", "C 0.499 2.363 3.154", "C 1.084 2.039 4.501", "C 0.085 1.188 2.329", "O 0.312 0.031 2.666", "O -0.551 1.497 1.207", "C -0.904 0.418 0.296", "Si 0.563 -0.371 -0.619", "C 1.224 -2.021 -0.057", "O 1.734 0.767 -0.167", "C 3.073 0.746 -0.623", "O -1.383 -1.696 -1.297", "C -1.913 -2.698 -0.475", "O 0.621 -0.140 -2.277", "O -0.463 -2.393 -3.532", "O -1.359 1.619 -3.247", "O -3.225 -0.190 -2.250", "H 0.686 4.470 3.286", "H -0.053 3.819 1.697", "H 1.350 2.959 5.039", "H 0.370 1.464 5.114", "H 1.988 1.416 4.399", "H -1.579 0.892 -0.425", "H -1.472 -0.337 0.853", "H 0.591 -2.440 0.739", "H 2.246 -1.921 0.341", "H 1.245 -2.748 -0.883", "H 3.637 1.542 -0.112", "H 3.133 0.920 -1.712", "H 3.566 -0.219 -0.405", "H -1.319 -3.633 -0.519", "H -2.952 -2.960 -0.763", "H -1.945 -2.390 0.591", "H 0.317 -0.896 -2.827", "H -0.893 -2.221 -2.601", "H 0.151 -3.131 -3.404", "H -0.574 1.113 -2.944", "H -2.104 1.045 -2.951", "H -3.654 -0.712 -2.943", "H -2.497 -0.805 -1.858"], "the products' complex": ["C -3.489 0.031 -0.858", "C -3.035 0.719 0.203", "C -3.734 0.754 1.534", "C -1.767 1.503 0.122", "O -1.332 2.165 1.058", "O -1.145 1.428 -1.049", "C 0.134 2.103 -1.189", "Si 1.541 1.320 -0.153", "C 2.163 2.504 1.139", "O 2.831 1.188 -1.218", "C 2.852 0.271 -2.306", "O -0.346 -1.796 -0.998", "C 0.494 -2.851 -1.442", "O -1.705 -2.445 1.336", "O -0.137 -0.534 2.691", "O 3.007 -1.838 1.016", "O 1.078 -0.113 0.404", "H -4.417 -0.543 -0.790", "H -2.956 0.022 -1.809", "H -4.003 1.786 1.813", "H -3.078 0.368 2.331", "H -4.649 0.147 1.506", "H 0.355 2.026 -2.263", "H 0.003 3.171 -0.949", "H 2.441 3.473 0.689", "H 3.054 2.096 1.644", "H 1.391 2.691 1.900", "H 2.985 -0.764 -1.949", "H 3.692 0.526 -2.969", "H 1.918 0.315 -2.894", "H -0.106 -3.542 -2.053", "H 1.327 -2.472 -2.060", "H 0.919 -3.419 -0.595", "H 0.211 -1.124 -0.493", "H -1.221 -1.815 1.916", "H 0.521 -0.969 3.254", "H 2.286 -1.188 0.771", "H 2.867 -2.590 0.424", "H -1.301 -2.275 0.453", "H 0.352 -0.327 1.834"]}, "run_times": ["search by a learned potential (OrbMol-v2) plus a model of solvation (40 atoms): 1,169 s on 32 vCPUs (AMD EPYC).", "convergence of saddles, with the descents to their ends, by B3LYP-D4 in C-PCM water, in PySCF, 2 runs (40 atoms): 1,492 to 1,653 s each on 16 vCPUs (AMD EPYC).", "relaxation of the lowest candidates by B3LYP-D4 in C-PCM water, in PySCF, 3 runs (40 atoms): 935 to 1,125 s each on 16 vCPUs (AMD EPYC).", "vibrations by B3LYP-D4 in C-PCM water, in PySCF, 5 runs (40 atoms): 1,804 to 2,171 s each on 32 vCPUs (AMD EPYC).", "search by a learned potential (OrbMol-v2) plus a model of solvation, 3 runs (11 to 29 atoms): 298 to 637 s each on 16 vCPUs (AMD EPYC).", "relaxation of the lowest candidates by B3LYP-D4 in C-PCM water, in PySCF, 2 runs (26 to 29 atoms): 558 to 587 s each on 8 vCPUs (AMD EPYC).", "vibrations by B3LYP-D4 in C-PCM water, in PySCF, 2 runs (26 to 29 atoms): 614 to 1,207 s each on 16 vCPUs (AMD EPYC).", "relaxation of the lowest candidates by B3LYP-D4 in C-PCM water, in PySCF, 3 runs (3 to 11 atoms): 15 to 108 s each on 4 vCPUs (AMD EPYC).", "vibrations by B3LYP-D4 in C-PCM water, in PySCF, 3 runs (3 to 11 atoms): 7 to 101 s each on 4 vCPUs (AMD EPYC).", "search by a learned potential (OrbMol-v2) plus a model of solvation, 2 runs (3 to 6 atoms): 10 to 13 s each on 4 vCPUs (AMD EPYC).", "def2-TZVPD single points in PySCF, in four functionals in SMD water, and in ωB97M-V also in C-PCM and a vacuum, 6 runs (29 to 40 atoms): 885 to 2,647 s each on 8 vCPUs (AMD EPYC, Intel Xeon).", "def2-TZVPD single points in PySCF, in four functionals in SMD water, and in ωB97M-V also in C-PCM and a vacuum, 4 runs (3 to 26 atoms): 18 to 875 s each on 4 vCPUs (AMD EPYC, Intel Xeon)."]}